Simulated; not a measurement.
{"formula": "LaCuAu3", "space_group": "Cmcm", "property": "Bader charges", "method": {"name": "r²SCAN, with Bader's analysis of the density", "program": "our DFT code", "known_error": "In our tests on over 100 crystals, our DFT code's and VASP's mean charges of an element differed by 0.01 e in the median, and by about 0.3 e at most, in perchlorates, where our DFT code's match a calculation with all the electrons."}, "notes": ["Sites are numbered by element in the order of the structure's list, and are given only where an element's atoms differ by 0.05 e or more.", "A Bader charge is not an oxidation state: in a salt it's usually smaller, and in an alloy it also counts how the atoms share the space.", "Our own script averages the atoms' charges, and gives any maximum of the density on a bond between two like atoms of a non-metal or metalloid to those atoms.", "Electrons between the atoms, as in an electride, count as an atom's unless the density has a maximum there.", "The values leave out spin–orbit coupling."], "structure": {"cell": {"a": 6.644, "b": 10.504, "c": 6.008}, "sites": [["La", "4c", 0, 0.2231, 0.25], ["Cu", "4c", 0, 0.9189, 0.25], ["Au", "4c", 0, 0.6824, 0.25], ["Au", "8e", 0.2847, 0, 0]], "relaxed_in": "r²SCAN", "starting_structure": "a calculated one from the Alexandria database"}, "values": {"mean_charges_e": {"La": 1.75, "Cu": 0.14, "Au": -0.63}, "charges_of_unlike_sites_e": {"Au1": -0.76, "Au2": -0.56}, "mean_basin_volumes_Å3": {"La": 22.0, "Cu": 13.2, "Au": 23.2}}, "ground_state": {"method": "r²SCAN", "program": "our DFT code", "energy_above_hull_meV_per_atom": 100, "magnetic_order": "none"}, "run_times": {"this_property": ["Our DFT code, r²SCAN single point with Bader charges (10 atoms, 448 k-points): 70 s on 4 vCPUs (Intel Xeon)."]}}